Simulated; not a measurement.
{"formula": "Ag8In", "space_group": "I4/mmm", "property": "orbital make-up of the electronic states", "method": {"name": "r²SCAN, with Löwdin's projections of the states", "program": "our DFT code", "known_error": "In our tests on 61 crystals, our DFT code and VASP agreed within 0.05 eV on a centre and 1 point on a share nine times in ten, but another choice of orbitals often changes a share by 10 to 60% of itself, and typically moves a centre by 0.1 eV, or by 0.3 for an early metal's d and 0.7 for a metal's p."}, "notes": ["Our DFT code projects the states on free atoms' orbitals, made orthogonal by Löwdin's method, and our own script averages over energy, so counts and shares are approximate.", "A shell's centre is the mean energy of the middle 80% of its filled states, over all its element's atoms, and its marks are the means around their 10% and 90% points. Its count includes its share of the bonds, so a formally empty shell has one too.", "Energies are from the Fermi level, and states are counted down to −12 eV, or −17 for In 5s and In 5p. A shell may have gaps between its marks, so its centre is a mean and needn't be a level. Weight in a distant band can pull a mark far out, and the centre too.", "Densities of states are of both spins, and are converged to about 5%, except beside narrow peaks and in dips. Those at the Fermi level are averaged over about 0.1 eV, so beside a steep edge they take in its tail.", "These states are calculated without spin–orbit coupling, which would split In 5p."], "caution": "Some of these results are doubtful; see the notes after them.", "values": {"filled_shells": {"Ag 4d": {"electrons_per_atom": 9.9, "centre_eV": -4.87, "lower_mark_eV": -6.2, "upper_mark_eV": -3.6}, "In 5s": {"electrons_per_atom": 1.5, "centre_eV": -5.88, "lower_mark_eV": -8.3, "upper_mark_eV": -1.1}, "In 5p": {"electrons_per_atom": 2.6, "centre_eV": -3.32, "lower_mark_eV": -6.4, "upper_mark_eV": -0.4}}, "states_at_the_fermi_level_per_eV_per_atom": 0.26, "mean_states_per_eV_per_atom_in_ranges_from_the_fermi_level": {"−1.5 to 0 eV": 0.26, "−0.3 to 0 eV": 0.27, "0 to 0.3 eV": 0.25, "0 to 1.5 eV": 0.26}, "shares_at_the_fermi_level_percent": {"In 5p": 25, "Ag 4d": 14, "In 5s": 5, "the rest": 56}, "states_at_the_fermi_level_per_eV_per_atom_of_its_element": {"Ag 4d": 0.042, "In 5s": 0.12, "In 5p": 0.59}}, "structure": {"cell": {"a": 8.74, "c": 4.187}, "sites": [["Ag", "8h", 0.3315, 0.3315, 0], ["Ag", "8i", 0.3354, 0, 0], ["In", "2a", 0, 0, 0]], "relaxed_in": "r²SCAN", "starting_structure": "a calculated one from the Alexandria database"}, "ground_state": {"method": "r²SCAN", "program": "our DFT code", "energy_above_hull_meV_per_atom": 7, "magnetic_order": "none"}, "notes_on_the_results": {"notes": ["Within 1.5 eV of the Fermi level the density of states, per eV and atom and averaged over about 0.1 eV, is highest (0.28) at −0.60 eV. Within 1.5 eV of the Fermi level it is lowest (0.23) at the upper end of that range.", "The rest of the states lies in shells that aren't named, such as most elements' outer s, or in no orbital, as between the atoms. At the Fermi level it is so large that the named shells are a poor description. Most metals' empty p shells aren't projected on, so their neighbours' counts and shares take in part of that weight."]}, "run_times": {"this_property": ["Our DFT code, r²SCAN single point with density of states (9 atoms, 10×10×10 k-mesh, 17×17×17 k-mesh for the density of states): 28 s on 16 vCPUs (AMD EPYC)."]}}